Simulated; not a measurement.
{"fragment": "H2O", "formula": "H2O", "covered_by": "O*, 8 in the cell, or 7.5 a nm²", "face": "Rh(211)", "about": "Part of a network of reactions for the thermal atomic layer deposition of Rh on itself. The slab was cut from the crystal at rev-vdW-DF2's lattice (a = 3.811 Å), and is 8.4 Å thick, with its lowest 50% of atoms held. It has (111) terraces three atoms wide, between (100) steps. In rev-vdW-DF2's tests of this slab with Cl, CO and an adatom, a finer k-mesh than the energies' moved an energy of adsorption by up to 0.02 eV (1.3%), a wider cell (where the site was the same) by 0.006 eV (0.4%), and more held layers by 0.03 eV (1.7%), where the percentages are of those energies' mean size. The clean slab has no moment in rev-vdW-DF2, but r²SCAN+rVV10 has a magnetic state that is 2 meV an atom lower, which isn't used.", "method": "Plane-wave PAW DFT in our DFT code. rev-vdW-DF2 made the structures and vibrations, from starts that learned potentials proposed, and r²SCAN+rVV10, optB88-vdW and RPBE are single points on those structures. optB88-vdW is close kin to rev-vdW-DF2, so their agreement shows little. RPBE has no dispersion, so it binds large fragments too weakly, to the slab and to each other. A star marks what is adsorbed. Energies are electronic, with no zero-point energy unless they say so. PET-MAD ran with D3 dispersion. The slab is Rh72, with its lowest 36 atoms held, in a cell of 1.07 nm² by 25 Å, with a dipole correction. Its k-mesh is 2×2 shifted for structures and 3×3 for energies, which are extrapolated from a Gaussian smearing of 0.2 eV. Each energy had a search for lower electronic states. rev-vdW-DF2's also tested for a magnet, and the other methods have spin only where it found one. In a bond or a structure the slab's atoms are marked (s) and the layer's (l), and z is from the slab's highest atom under the layer alone. Atoms count as bonded within 1.22 times the sum of their covalent radii plus 0.1 Å, and hollows of different stacking aren't told apart. Wavenumbers are with the slab held still, so by the reduced mass the stretch of a bond to one of its atoms is too low, by up to about half where that atom is much the lighter. The layer is held still too, so the stretch of a heavy atom's bond to one of its light atoms can be several times too low. The layer's copies are spectators, and whatever the equation names is added to them. Every structure has that same count, which stay whole on the slab but are arranged anew, and its energy is taken against the layer alone, as its own search arranged it, which needn't be the lowest way. What is added can squeeze the spectators into the rest of a small cell, which can cost more than on a wide face at this coverage. Only a metal atom that is added, bare or in a complex, may bond to spectators, and not if one of its ligands is their like. Any other bond to one counts as another species, and so as another step. Whether such a layer would form, or last at a process's temperature, isn't tested here.", "the_layer_alone_in_rev-vdW-DF2": {"copies_by_their_bonds": {"O to 3 Rh": 8}}, "known_errors": ["Against 9 binding energies of H, O and small molecules on Ru, Rh and Ir, derived from measurements, the mean absolute error was 0.33 eV (29% of the mean size) in rev-vdW-DF2, 0.49 (43%) in r²SCAN+rVV10, 0.33 (29%) in optB88-vdW and 0.29 (25%) in RPBE. In rev-vdW-DF2, all of them were too strong. RPBE's error is mostly that of NH₃ and two alkanes, which it binds too weakly or not at all. In rev-vdW-DF2, 7 differences between them of over 0.2 eV (0.61 on average) were 25% off, and 100% had the right sign. So rev-vdW-DF2 missed our pass mark (0.2 eV and 25%, with differences under 50% off and 85% right in sign). Trends between faces are barely tested. No measured case had a halogen, a precursor or a large ligand, or was on Mo or a compound.", "That check is of clean faces. Among spectators only two values were checked, water's binding among O on Ru and CO's barrier to burning among O on Rh (with 0.44 of a layer, against the measured 0.5), and the mean absolute error was 0.18 eV (20% of the mean size) in rev-vdW-DF2, 0.33 (37%) in r²SCAN+rVV10, 0.18 (21%) in optB88-vdW and 0.27 (30%) in RPBE. These are too few for a pass.", "A lower arrangement may exist. A fragment that is no step's reactant has seldom had such a start.", "Of 161 random states and tops on covered faces, a search twice as long from another seed found one lower by over 0.1 eV for 29 (18%), by 1.12 eV at most, and only a higher one for 25. It found one for 1 of the 2 that had none.", "In 14 random cases with no spin in the narrower cells, VASP's r²SCAN+rVV10 gave the saddles' heights over their two ends within 0.008 eV of this program's on average (1.0% of their mean size), and 0.04 eV at worst."], "search": "The learned potential PET-MAD relaxed 68 starts, and then 48 changes to the lowest. Another learned potential relaxed the lowest again. DFT relaxed 5 of the proposed structures.", "reaction": "H2O(g) → H2O*", "its_energy_eV": {"covered": {"rev-vdW-DF2": -0.57, "r²SCAN+rVV10": -0.69, "optB88-vdW": -0.55, "RPBE": -0.12, "range": "0.57 eV, 118% of their mean size (0.14 eV without RPBE)", "signs": "agree"}, "clean": {"rev-vdW-DF2": -0.65, "r²SCAN+rVV10": -0.8, "optB88-vdW": -0.65, "RPBE": -0.23}}, "rise_from_the_clean_face_eV": {"rev-vdW-DF2": 0.08, "r²SCAN+rVV10": 0.11, "optB88-vdW": 0.11, "RPBE": 0.11, "range": "0.03 eV, 29% of their mean size (0.03 eV without RPBE)", "signs": "agree"}, "in_rev-vdW-DF2": {"bonded": "O to 1 Rh", "bonded_on_the_clean_face": "O to 1 Rh", "bonds_to_the_slab_Å": {"O1–Rh(s)": [2.25]}, "own_bonds_Å": {"O1–H2": 0.98, "O1–H3": 0.98}, "bader_charge_e": 0.08, "bader_charges_e": {"O1": -1.07, "H2": 0.56, "H3": 0.58}, "work_function_eV": {"the_layer_alone": 5.71, "with_it": 5.47}, "wavenumbers_cm-1": "87 119 171 250 556 622 1536 3454 3599", "to_the_nearest_spectators_Å": ["H3–O(l) 2.48", "H2–O(l) 3.05", "H3–O(l) 3.15"], "structure_Å": "O1 0.00 0.00 1.20; H2 -0.78 -0.59 1.14; H3 0.75 -0.57 1.47; Rh(s) 0.40 0.64 -0.91; O(l) 3.13 -0.35 0.80; O(l) -3.81 -0.26 0.93; O(l) 0.95 -3.43 0.17"}, "run_times": ["a search for a fragment's layers with the learned potential PET-MAD (97 atoms): 5,657 s on 16 vCPUs (AMD EPYC).", "anneals by molecular dynamics, and relaxations with a learned potential, and not DFT (80 atoms): 47 s on one shared H100.", "relaxations with a learned potential, and not DFT, 2 runs (80 to 83 atoms): 1 to 2 s each on one shared H100.", "rev-vdW-DF2 relaxation of a slab in our DFT code, 10 runs (80 to 83 atoms): 91 to 346 s each on 16 vCPUs (AMD EPYC, Intel Xeon).", "rev-vdW-DF2 single point on a slab in our DFT code, with a search for lower electronic states, 3 runs (80 to 83 atoms): 40 to 693 s each on 16 vCPUs (AMD EPYC, Intel Xeon).", "a search for a fragment's poses with the learned potential PET-MAD (75 atoms): 147 s on 16 vCPUs (AMD EPYC).", "a search for a fragment's poses among spectators with the learned potential PET-MAD (83 atoms): 305 s on 16 vCPUs (Intel Xeon).", "r²SCAN+rVV10 single point on a slab in our DFT code, with a search for lower electronic states, 2 runs (80 to 83 atoms): 203 to 245 s each on 16 vCPUs (AMD EPYC).", "optB88-vdW single point on a slab in our DFT code, with a search for lower electronic states, 2 runs (80 to 83 atoms): 67 to 72 s each on 16 vCPUs (AMD EPYC).", "RPBE single point on a slab in our DFT code, with a search for lower electronic states, 2 runs (80 to 83 atoms): 36 to 46 s each on 16 vCPUs (AMD EPYC).", "rev-vdW-DF2 force constants of an adsorbate by finite differences in our DFT code (83 atoms): 414 s on 16 vCPUs (AMD EPYC)."]}